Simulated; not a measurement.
{"formula": "EuAgBi", "space_group": "P6_3/mmc", "property": "plasma frequency and Fermi velocity", "method": {"name": "r²SCAN+rVV10", "program": "The DFT code and BoltzTraP2 26.3.1", "known_error": "In our tests on 28 metals, its plasma frequencies missed the measured ones by 13% in the median and were mostly too high, most of all in the magnets Fe and FeSn, at 1.7 and 2.6 times the measured."}, "notes": ["BoltzTraP2 interpolated the bands from 120 irreducible k-points. The sums over the Fermi surface are at 300 K, without spin–orbit coupling. The plasma frequency is Drude's, unscreened. All electrons are taken to have one mean free path λ, which isn't calculated. Correlations that make electrons heavier are left out.", "These are the figures of the magnetic order that is given, and can change much with that order.", "The remaining notes are on the crystal's structure and ground state.", "A real form can lie above another if it is made at high pressure or temperature. DFT can also misrank two forms, as r²SCAN puts rutile above anatase, and hcp Co above bcc.", "r²SCAN can make the volume of a compound of divalent Eu 5% too small."], "caution": "Some of these results are doubtful; see the notes after them.", "structure": {"cell": {"a": 4.874, "c": 8.095}, "sites": [["Eu", "2a", 0, 0, 0], ["Ag", "2c", "1/3", "2/3", 0.25], ["Bi", "2d", "1/3", "2/3", 0.75]], "relaxed_in": "r²SCAN+rVV10", "starting_structure": "a measured one from the Crystallography Open Database"}, "values": {"plasma_frequency_eV": 1.62, "rms_fermi_velocity_1e5_m_per_s": 4.27, "resistivity_times_mean_free_path_1e-16_ohm_m2": 87.6, "lowest_plasma_frequency_eV": 1.15, "highest_plasma_frequency_eV": 1.81, "resistivity_times_mean_free_path_along_best_axis_1e-16_ohm_m2": 75.9, "resistivity_times_mean_free_path_along_worst_axis_1e-16_ohm_m2": 127, "spin_polarisation_of_current_percent": 96}, "ground_state": {"method": "r²SCAN+rVV10", "program": "dft", "energy_above_hull_meV_per_atom": 16, "magnetic_order": "ferromagnetic"}, "notes_on_the_results": {"notes": ["The plasma frequency is 1.81 eV in the ab plane and 1.15 along c, with a root mean square of 1.62.", "The resistivity times λ is 75.9 × 10⁻¹⁶ Ω m² in the ab plane and 127 along c, with a harmonic mean of 87.6.", "The mean plasma frequency is 1.61 eV for the majority spin and 0.22 eV for the minority spin, which add in squares. In these sums the two spins have 0.15 and 0.00 states per eV and atom. With one relaxation time, the current's spin polarisation is 96%, in favour of the majority spin.", "r²SCAN+rVV10 puts europium's filled 4f states too high, so the real crystal may be a semiconductor, with no Fermi surface.", "The remaining notes are on the crystal's structure and ground state.", "The crystal lies 16 meV per atom above another structure of this formula, one built by analogy with a form of CaAgBi, in space group P6_3mc.", "r²SCAN puts europium's filled 4f states too high, which often closes a gap, and then makes its magnetic order unreliable. In that functional the crystal's electrons nearly fill whole bands, so the real one may well be a semiconductor.", "Spin–orbit coupling takes the ground state's density of states at the Fermi level from 0.16 to 0.28 per eV per atom.", "r²SCAN+rVV10 can choose the wrong magnetic order in a metal."]}, "run_times": {"this_property": ["r²SCAN+rVV10 single point with band energies, 3 runs (6 atoms, 600 k-points, spin-polarised): from 16 s (bands at 56 k-points) to 28 s (bands at 320 k-points) on 16 vCPUs (AMD EPYC), summing to 61 s.", "BoltzTraP2, band interpolation and Boltzmann transport, 2 runs (6 atoms, 21 bands): 11 s (120 irreducible k-points) and 12 s (56 irreducible k-points) on 4 vCPUs (Intel Xeon).", "Together these used 18 vCPU-minutes."]}}